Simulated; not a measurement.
{"material": "Si₀.₇₅Ge₀.₂₅/Si₀.₃₄₃₇₅Ge₀.₆₂₅Sn₀.₀₃₁₂₅ on Si₀.₇₅Ge₀.₂₅(001)", "family": "junctions of silicon, germanium and tin", "design": {"substrate": "Si0.75Ge0.25", "face": "001", "first": "Si0.75Ge0.25", "second": "Si0.34375Ge0.625Sn0.03125"}, "junction": "Si₀.₇₅Ge₀.₂₅/Si₀.₃₄₃₇₅Ge₀.₆₂₅Sn₀.₀₃₁₂₅ on Si₀.₇₅Ge₀.₂₅(001)", "substrate": "Si0.75Ge0.25", "face": "001", "method": "VASP. Each layer is strained to the substrate's lattice and relaxed in r²SCAN+rVV10. Its band edges are HSE06's, plus the shift that spin–orbit coupling gives the valence edge in r²SCAN. A superlattice of the two, relaxed in r²SCAN, lines them up. An alloy's conduction edge is the centre of its lowest unfolded valley. Its valence edge comes from the centre of its cell's three top levels, split again by the standard three-band formula, with its parents' calculated splitting under this strain and the cell's own strength of spin–orbit coupling.", "check_against_measurements": {"summary": "Against 19 measured junctions on (001), the barrier for holes missed by 0.10 eV on average, which passed narrowly. Most were measured by only one laboratory each, 17 have pure silicon as one side, and only three differ in tin, by up to 10%. The four barriers for electrons all join silicon to alloys with at most 35% germanium, so those in germanium-rich or tin alloys are unchecked, as are junctions of germanium with its tin alloys, the (110) face and the gaps.", "properties": {"barrier for holes": {"bar": "met", "least_change_taken_as_resolved": "0.2 eV"}, "barrier for electrons": {"bar": "missed, with only four measured junctions against the six needed, though those were 0.05 eV off on average", "least_change_taken_as_resolved": "0.2 eV"}}}, "limits": "The atoms are at rest and the interfaces abrupt. Each layer is taken as coherent and uniform, whether or not it could be grown so. This method's gaps are mostly too small, by up to about 0.3 eV in cubic III–V compounds, 0.5 in cubic II–VI ones and 0.9 in ZnO, so it can close a narrow gap that is really open. Against the centre of the top levels in cells of 256 atoms, in r²SCAN without spin–orbit coupling, an alloy's valence edge was mostly within 0.04 eV, but up to 0.12 too low in alloys of very unlike anions, whose highest, partly localised level lay up to 0.18 above it. The small cell also mixes the valleys, so the conduction edge can lie 0.3 eV above the cell's lowest level, and is then uncertain by about 0.1.", "definition": "A barrier is the step in energy that a carrier meets in passing from the first layer into the second, as the mean of the superlattice's two interfaces. For electrons it is the second layer's conduction edge less the first's, and for holes the first layer's valence edge less the second's.", "barriers_eV": {"HSE06": {"electrons": 0.167, "holes": -0.466}, "HSE06 with spin–orbit coupling": {"electrons": 0.167, "holes": -0.506}}, "alignment_as_calculated": "of type II, with electrons in the first layer and holes in the second, whose edges lie 0.51 eV apart, though its smaller barrier is near enough to zero for the method's error to change the type", "first_layer": {"material": "Si0.75Ge0.25", "cell": "one special quasirandom structure of 32 atoms", "unstrained_a_by_Vegards_law_A": 5.486, "mean_strain_in_plane_percent": 0.0, "strain_along_growth_axis_percent": -0.18, "mean_tensile_stress_in_plane_GPa": 0.2, "mean_bond_lengths_A": {"Ge–Ge": 2.429, "Si–Ge": 2.39, "Si–Si": 2.358}, "band_gap_eV": {"HSE06": 1.059, "HSE06 with spin–orbit coupling": 1.02}, "HSE06_valleys_above_conduction_edge_eV": {"Δ": [0.03, 0.04, 0.0], "X": [0.12, 0.16, 0.09], "L": [0.78, 0.79, 0.78, 0.79], "Γ": [2.09]}, "splitting_of_top_two_valence_bands_from_its_parents_under_this_strain_eV": 0.0, "small_cells_own_highest_level_above_the_valence_edge_eV": 0.005, "structure_before_relaxing": {"cell_A": [[7.758, 0.0, 0.0], [0.0, 7.758, 0.0], [0.0, 0.0, 10.972]], "symbols": ["Si", "Si", "Si", "Ge", "Ge", "Si", "Si", "Si", "Si", "Si", "Si", "Si", "Ge", "Si", "Ge", "Si", "Si", "Si", "Si", "Si", "Ge", "Si", "Si", "Si", "Si", "Ge", "Ge", "Si", "Si", "Ge", "Si", "Si"], "positions_A": [[0.0, 0.0, 0.686], [1.94, 0.0, 2.057], [1.94, 1.94, 3.429], [0.0, 1.94, 4.8], [0.0, 0.0, 6.172], [1.94, 0.0, 7.543], [1.94, 1.94, 8.915], [0.0, 1.94, 10.286], [0.0, 3.879, 0.686], [1.94, 3.879, 2.057], [1.94, 5.819, 3.429], [0.0, 5.819, 4.8], [0.0, 3.879, 6.172], [1.94, 3.879, 7.543], [1.94, 5.819, 8.915], [0.0, 5.819, 10.286], [3.879, 0.0, 0.686], [5.819, 0.0, 2.057], [5.819, 1.94, 3.429], [3.879, 1.94, 4.8], [3.879, 0.0, 6.172], [5.819, 0.0, 7.543], [5.819, 1.94, 8.915], [3.879, 1.94, 10.286], [3.879, 3.879, 0.686], [5.819, 3.879, 2.057], [5.819, 5.819, 3.429], [3.879, 5.819, 4.8], [3.879, 3.879, 6.172], [5.819, 3.879, 7.543], [5.819, 5.819, 8.915], [3.879, 5.819, 10.286]]}, "structure_after_relaxing": {"cell_A": [[7.758, 0.0, 0.0], [0.0, 7.758, 0.0], [0.0, 0.0, 10.953]], "symbols": ["Si", "Si", "Si", "Ge", "Ge", "Si", "Si", "Si", "Si", "Si", "Si", "Si", "Ge", "Si", "Ge", "Si", "Si", "Si", "Si", "Si", "Ge", "Si", "Si", "Si", "Si", "Ge", "Ge", "Si", "Si", "Ge", "Si", "Si"], "positions_A": [[0.004, 0.008, 0.691], [1.947, -0.003, 2.044], [1.967, 1.939, 3.381], [0.002, 1.931, 4.744], [0.004, -0.018, 6.189], [1.944, 0.024, 7.559], [1.944, 1.939, 8.907], [0.011, 1.937, 10.267], [0.024, 3.873, 0.664], [1.943, 3.882, 2.037], [1.944, 5.82, 3.403], [0.031, 5.826, 4.774], [0.025, 3.896, 6.16], [1.967, 3.855, 7.538], [1.947, 5.819, 8.914], [-0.016, 5.822, 10.293], [3.875, 0.003, 0.685], [5.811, 0.023, 2.03], [5.79, 1.919, 3.407], [3.874, 1.955, 4.767], [3.875, 0.006, 6.167], [5.814, -0.003, 7.576], [5.816, 1.92, 8.933], [3.87, 1.933, 10.272], [3.856, 3.877, 0.659], [5.816, 3.854, 2.023], [5.815, 5.84, 3.431], [3.848, 5.802, 4.793], [3.855, 3.872, 6.14], [5.789, 3.883, 7.554], [5.812, 5.839, 8.94], [3.896, 5.826, 10.298]]}}, "second_layer": {"material": "Si0.34375Ge0.625Sn0.03125", "cell": "one special quasirandom structure of 32 atoms", "unstrained_a_by_Vegards_law_A": 5.603, "mean_strain_in_plane_percent": -2.09, "strain_along_growth_axis_percent": 1.37, "mean_tensile_stress_in_plane_GPa": -3.3, "mean_bond_lengths_A": {"Ge–Ge": 2.423, "Ge–Sn": 2.54, "Si–Ge": 2.384, "Si–Si": 2.353, "Si–Sn": 2.506}, "band_gap_eV": {"HSE06": 0.76, "HSE06 with spin–orbit coupling": 0.681}, "HSE06_valleys_above_conduction_edge_eV": {"Δ": [0.0, 0.0, 0.27], "X": [0.12, 0.12, 0.36], "L": [0.38, 0.37, 0.39, 0.36], "Γ": [1.23]}, "splitting_of_top_two_valence_bands_from_its_parents_under_this_strain_eV": 0.113, "small_cells_own_highest_level_above_the_valence_edge_eV": 0.013, "structure_before_relaxing": {"cell_A": [[7.758, 0.0, 0.0], [0.0, 7.758, 0.0], [0.0, 0.0, 11.431]], "symbols": ["Ge", "Si", "Si", "Ge", "Ge", "Si", "Ge", "Ge", "Ge", "Si", "Ge", "Si", "Ge", "Si", "Ge", "Ge", "Sn", "Ge", "Ge", "Si", "Si", "Ge", "Si", "Ge", "Ge", "Ge", "Si", "Si", "Ge", "Ge", "Ge", "Ge"], "positions_A": [[0.0, 0.0, 0.714], [1.94, 0.0, 2.143], [1.94, 1.94, 3.572], [0.0, 1.94, 5.001], [0.0, 0.0, 6.43], [1.94, 0.0, 7.858], [1.94, 1.94, 9.287], [0.0, 1.94, 10.716], [0.0, 3.879, 0.714], [1.94, 3.879, 2.143], [1.94, 5.819, 3.572], [0.0, 5.819, 5.001], [0.0, 3.879, 6.43], [1.94, 3.879, 7.858], [1.94, 5.819, 9.287], [0.0, 5.819, 10.716], [3.879, 0.0, 0.714], [5.819, 0.0, 2.143], [5.819, 1.94, 3.572], [3.879, 1.94, 5.001], [3.879, 0.0, 6.43], [5.819, 0.0, 7.858], [5.819, 1.94, 9.287], [3.879, 1.94, 10.716], [3.879, 3.879, 0.714], [5.819, 3.879, 2.143], [5.819, 5.819, 3.572], [3.879, 5.819, 5.001], [3.879, 3.879, 6.43], [5.819, 3.879, 7.858], [5.819, 5.819, 9.287], [3.879, 5.819, 10.716]]}, "structure_after_relaxing": {"cell_A": [[7.758, 0.0, 0.0], [0.0, 7.758, 0.0], [0.0, 0.0, 11.359]], "symbols": ["Ge", "Si", "Si", "Ge", "Ge", "Si", "Ge", "Ge", "Ge", "Si", "Ge", "Si", "Ge", "Si", "Ge", "Ge", "Sn", "Ge", "Ge", "Si", "Si", "Ge", "Si", "Ge", "Ge", "Ge", "Si", "Si", "Ge", "Ge", "Ge", "Ge"], "positions_A": [[0.029, 0.006, 0.753], [1.86, 0.026, 2.247], [1.953, 1.954, 3.561], [0.039, 1.958, 4.971], [0.023, -0.022, 6.375], [1.965, -0.007, 7.758], [1.926, 1.948, 9.142], [-0.013, 1.935, 10.631], [0.027, 3.873, 0.744], [1.947, 3.854, 2.164], [1.928, 5.804, 3.58], [-0.015, 5.803, 4.976], [0.027, 3.905, 6.379], [1.929, 3.886, 7.764], [1.928, 5.81, 9.147], [0.022, 5.823, 10.656], [3.858, 0.005, 0.735], [5.901, -0.034, 2.251], [5.801, 1.951, 3.613], [3.839, 1.916, 4.974], [3.853, 0.002, 6.356], [5.788, 0.027, 7.784], [5.835, 1.951, 9.199], [3.897, 2.024, 10.547], [3.851, 3.877, 0.728], [5.81, 3.908, 2.171], [5.826, 5.803, 3.635], [3.889, 5.841, 4.98], [3.854, 3.876, 6.358], [5.833, 3.853, 7.786], [5.83, 5.809, 9.208], [3.859, 5.737, 10.574]]}}, "superlattice_before_relaxing": {"cell_A": [[7.758, 0.0, 0.0], [0.0, 7.758, 0.0], [0.0, 0.0, 33.468]], "symbols": ["Si", "Si", "Si", "Ge", "Ge", "Si", "Si", "Si", "Si", "Si", "Si", "Si", "Ge", "Si", "Ge", "Si", "Si", "Si", "Si", "Si", "Ge", "Si", "Si", "Si", "Si", "Ge", "Ge", "Si", "Si", "Ge", "Si", "Si", "Si", "Si", "Si", "Ge", "Si", "Si", "Si", "Si", "Si", "Si", "Si", "Si", "Si", "Ge", "Ge", "Si", "Ge", "Si", "Si", "Ge", "Ge", "Si", "Ge", "Ge", "Ge", "Si", "Ge", "Si", "Ge", "Si", "Ge", "Ge", "Sn", "Ge", "Ge", "Si", "Si", "Ge", "Si", "Ge", "Ge", "Ge", "Si", "Si", "Ge", "Ge", "Ge", "Ge", "Ge", "Si", "Si", "Ge", "Ge", "Si", "Ge", "Si", "Sn", "Ge", "Ge", "Si", "Ge", "Ge", "Si", "Si"], "positions_A": [[0.004, 0.008, 0.691], [1.947, 7.756, 2.044], [1.967, 1.939, 3.381], [0.002, 1.931, 4.744], [0.004, 7.74, 6.189], [1.944, 0.024, 7.559], [1.944, 1.939, 8.907], [0.011, 1.937, 10.267], [0.024, 3.873, 0.664], [1.943, 3.882, 2.037], [1.944, 5.82, 3.403], [0.031, 5.826, 4.774], [0.025, 3.896, 6.16], [1.967, 3.855, 7.538], [1.947, 5.819, 8.914], [7.742, 5.822, 10.293], [3.875, 0.003, 0.685], [5.811, 0.023, 2.03], [5.79, 1.919, 3.407], [3.874, 1.955, 4.767], [3.875, 0.006, 6.167], [5.814, 7.755, 7.576], [5.816, 1.92, 8.933], [3.87, 1.933, 10.272], [3.856, 3.877, 0.659], [5.816, 3.854, 2.023], [5.815, 5.84, 3.431], [3.848, 5.802, 4.793], [3.855, 3.872, 6.14], [5.789, 3.883, 7.554], [5.812, 5.839, 8.94], [3.896, 5.826, 10.298], [0.004, 0.008, 11.643], [1.947, 7.756, 12.996], [1.967, 1.939, 14.334], [0.002, 1.931, 15.697], [0.024, 3.873, 11.617], [1.943, 3.882, 12.99], [1.944, 5.82, 14.356], [0.031, 5.826, 15.727], [3.875, 0.003, 11.638], [5.811, 0.023, 12.983], [5.79, 1.919, 14.359], [3.874, 1.955, 15.719], [3.856, 3.877, 11.612], [5.816, 3.854, 12.975], [5.815, 5.84, 14.383], [3.848, 5.802, 15.746], [0.029, 0.006, 17.182], [1.86, 0.026, 18.676], [1.953, 1.954, 19.99], [0.039, 1.958, 21.4], [0.023, 7.736, 22.804], [1.965, 7.751, 24.187], [1.926, 1.948, 25.571], [7.745, 1.935, 27.06], [0.027, 3.873, 17.173], [1.947, 3.854, 18.593], [1.928, 5.804, 20.009], [7.744, 5.803, 21.405], [0.027, 3.905, 22.808], [1.929, 3.886, 24.193], [1.928, 5.81, 25.576], [0.022, 5.823, 27.085], [3.858, 0.005, 17.164], [5.901, 7.724, 18.68], [5.801, 1.951, 20.042], [3.839, 1.916, 21.402], [3.853, 0.002, 22.785], [5.788, 0.027, 24.213], [5.835, 1.951, 25.628], [3.897, 2.024, 26.975], [3.851, 3.877, 17.157], [5.81, 3.908, 18.6], [5.826, 5.803, 20.064], [3.889, 5.841, 21.408], [3.854, 3.876, 22.787], [5.833, 3.853, 24.215], [5.83, 5.809, 25.636], [3.859, 5.737, 27.003], [0.029, 0.006, 28.541], [1.86, 0.026, 30.035], [1.953, 1.954, 31.349], [0.039, 1.958, 32.759], [0.027, 3.873, 28.532], [1.947, 3.854, 29.952], [1.928, 5.804, 31.368], [7.744, 5.803, 32.764], [3.858, 0.005, 28.523], [5.901, 7.724, 30.039], [5.801, 1.951, 31.401], [3.839, 1.916, 32.762], [3.851, 3.877, 28.516], [5.81, 3.908, 29.959], [5.826, 5.803, 31.423], [3.889, 5.841, 32.768]]}, "superlattice_after_relaxing": {"cell_A": [[7.758, 0.0, 0.0], [0.0, 7.758, 0.0], [0.0, 0.0, 33.468]], "symbols": ["Si", "Si", "Si", "Ge", "Ge", "Si", "Si", "Si", "Si", "Si", "Si", "Si", "Ge", "Si", "Ge", "Si", "Si", "Si", "Si", "Si", "Ge", "Si", "Si", "Si", "Si", "Ge", "Ge", "Si", "Si", "Ge", "Si", "Si", "Si", "Si", "Si", "Ge", "Si", "Si", "Si", "Si", "Si", "Si", "Si", "Si", "Si", "Ge", "Ge", "Si", "Ge", "Si", "Si", "Ge", "Ge", "Si", "Ge", "Ge", "Ge", "Si", "Ge", "Si", "Ge", "Si", "Ge", "Ge", "Sn", "Ge", "Ge", "Si", "Si", "Ge", "Si", "Ge", "Ge", "Ge", "Si", "Si", "Ge", "Ge", "Ge", "Ge", "Ge", "Si", "Si", "Ge", "Ge", "Si", "Ge", "Si", "Sn", "Ge", "Ge", "Si", "Ge", "Ge", "Si", "Si"], "positions_A": [[0.007, -0.022, 0.694], [1.955, 7.743, 2.032], [1.973, 1.933, 3.367], [-0.0, 1.93, 4.724], [0.001, 7.742, 6.181], [1.947, 0.026, 7.55], [1.948, 1.936, 8.902], [0.009, 1.928, 10.247], [0.036, 3.906, 0.714], [1.959, 3.895, 2.054], [1.955, 5.826, 3.414], [0.027, 5.829, 4.763], [0.023, 3.895, 6.149], [1.968, 3.853, 7.531], [1.952, 5.823, 8.906], [7.741, 5.832, 10.274], [3.866, -0.005, 0.641], [5.799, 0.018, 2.004], [5.781, 1.916, 3.383], [3.875, 1.952, 4.756], [3.877, 0.011, 6.162], [5.811, 7.758, 7.569], [5.811, 1.916, 8.928], [3.871, 1.93, 10.276], [3.838, 3.885, 0.63], [5.796, 3.861, 2.01], [5.801, 5.845, 3.423], [3.85, 5.806, 4.802], [3.855, 3.868, 6.133], [5.787, 3.881, 7.551], [5.807, 5.844, 8.933], [3.897, 5.829, 10.303], [0.003, 0.01, 11.636], [1.936, 7.759, 13.002], [1.941, 1.96, 14.323], [0.009, 1.939, 15.754], [0.023, 3.872, 11.567], [1.915, 3.878, 12.952], [1.914, 5.796, 14.328], [0.047, 5.815, 15.772], [3.876, 0.005, 11.653], [5.823, 0.024, 12.994], [5.819, 1.935, 14.359], [3.872, 2.029, 15.65], [3.86, 3.876, 11.616], [5.847, 3.853, 12.953], [5.847, 5.825, 14.381], [3.837, 5.731, 15.656], [0.044, -0.026, 17.197], [1.871, 0.019, 18.691], [1.958, 1.954, 19.991], [0.038, 1.959, 21.396], [0.022, 7.737, 22.806], [1.966, 7.752, 24.191], [1.928, 1.945, 25.579], [7.745, 1.932, 27.064], [0.031, 3.901, 17.197], [1.957, 3.86, 18.602], [1.939, 5.803, 20.025], [7.743, 5.802, 21.407], [0.027, 3.904, 22.812], [1.93, 3.884, 24.2], [1.931, 5.812, 25.583], [0.022, 5.826, 27.091], [3.847, -0.002, 17.141], [5.893, 7.715, 18.67], [5.798, 1.947, 20.031], [3.842, 1.915, 21.404], [3.854, 0.005, 22.792], [5.788, 0.028, 24.22], [5.833, 1.95, 25.637], [3.897, 2.022, 26.991], [3.846, 3.884, 17.134], [5.799, 3.914, 18.6], [5.819, 5.804, 20.069], [3.893, 5.841, 21.425], [3.857, 3.872, 22.796], [5.834, 3.852, 24.225], [5.827, 5.81, 25.647], [3.857, 5.739, 27.02], [0.027, 0.007, 28.553], [1.852, 0.029, 30.05], [1.939, 1.956, 31.363], [0.045, 1.963, 32.813], [0.028, 3.872, 28.529], [1.935, 3.852, 29.962], [1.913, 5.802, 31.374], [7.748, 5.799, 32.81], [3.86, 0.006, 28.55], [5.909, 7.725, 30.067], [5.814, 1.962, 31.423], [3.833, 1.94, 32.76], [3.849, 3.876, 28.533], [5.821, 3.907, 29.965], [5.84, 5.792, 31.438], [3.885, 5.819, 32.75]]}, "run_times": ["r²SCAN+rVV10 relaxation of a strained layer in VASP, 2 runs (32 atoms): 1,095 to 1,468 s each on 16 vCPUs (AMD EPYC, Intel Xeon).", "r²SCAN and HSE06 levels of a strained layer in VASP, 2 runs (32 atoms): 1,542 to 2,605 s each on 16 vCPUs (AMD EPYC).", "r²SCAN levels of a strained layer, without and with spin–orbit coupling, in VASP, 2 runs (32 atoms): 342 to 604 s each on 16 vCPUs (Intel Xeon).", "r²SCAN relaxation of the superlattice in VASP (96 atoms): 581 s on 60 vCPUs (AMD EPYC)."]}